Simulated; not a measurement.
{"formula": "CuCoF6", "space_group": "P-1", "property": "band gap and magnetic moments under pressure", "method": {"name": "r²SCAN+U (U = 2.3 eV on Co), from cells of slightly less and more volume with the shape and atoms relaxed, at 0 K", "program": "dft", "known_error": "In our tests of r²SCAN on nine mostly stiff crystals without moments, the gap's dE/d ln V was on average 1.0 eV from the measured one and its dE/dP 7 meV per GPa, though a soft crystal's error per GPa can be many times that, and those tests say nothing of a magnet's slopes."}, "notes": ["The remaining notes are on the crystal's structure and ground state.", "r²SCAN+U can choose the wrong magnetic order, or give one to a crystal that really has none.", "With a U, an order of the d orbitals can distort a crystal far more than it really does."], "caution": "Some of these results are doubtful; see the notes after them.", "values": {"gap_slope_with_pressure_meV_per_GPa": 4.3, "gap_slope_with_log_volume_eV": -0.15, "least_direct_gap_slope_with_log_volume_eV": -0.09, "log_moment_slope_with_log_volume": -0.13, "hydrostatic_bulk_modulus_GPa": 35.5}, "structure": {"cell": {"a": 4.876, "b": 4.908, "c": 5.215, "alpha": 62.58, "beta": 62.31, "gamma": 60.71}, "sites": [["Cu", "1a", 0, 0, 0], ["Co", "1h", 0.5, 0.5, 0.5], ["F", "2i", 0.121, 0.7517, 0.7532], ["F", "2i", 0.2527, 0.6331, 0.2448], ["F", "2i", 0.3725, 0.1286, 0.7477]], "relaxed_in": "r²SCAN+U (U = 2.3 eV on Co)", "starting_structure": "a calculated one from the Alexandria database"}, "ground_state": {"method": "r²SCAN+U", "program": "dft", "energy_above_hull_meV_per_atom": 1, "band_gap_eV": 1.54, "magnetic_order": "ferrimagnetic"}, "notes_on_the_results": {"notes": ["With 2% less and more volume (steps of 0.02 in ln V), and the shape and atoms relaxed, in the same magnetic order, the pressure changes by +0.75 and −0.67 GPa, which is a bulk modulus of 35.5 GPa. Each 1% of volume changes a by 0.51%, b by 0.53% and c by 0.13%, and the angles too.", "The r²SCAN+U gap changes by +2 meV when squeezed and by −5 meV when stretched, so dE/d ln V is −0.15 eV and dE/dP is 4.3 meV per GPa. The two sides differ, so that slope is rough.", "The least direct gap changes by +1 meV when squeezed and by −2 meV when stretched, so its dE/d ln V is −0.09 eV and its dE/dP is 2.6 meV per GPa.", "The integral of the spin density's size, which is 0.65 μB per atom, changes by +0.24% when squeezed and by −0.26% when stretched, so d ln m/d ln V is −0.13. The net moment doesn't change.", "A slope of under 1 eV in the volume is within the method's error, so even its sign is unsure.", "The remaining notes are on the crystal's structure and ground state.", "The crystal's relaxation began in space group R-3 with 8 atoms in the primitive cell, and didn't keep that symmetry.", "The crystal has moments on Cu, which has no U, and in our tests on such compounds the gap in r²SCAN+U was typically a third of HSE06's."]}, "run_times": {"this_property": ["r²SCAN+U relaxation in a fixed cell, 9 runs (8 atoms, 448 k-points, spin-polarised): from 13 s (1 step) to 50 s (5 steps) on 16 vCPUs (AMD EPYC), summing to 5.0 min.", "r²SCAN+U single point with band energies, 3 runs (8 atoms, 448 k-points, bands at 115 k-points, spin-polarised): 14 to 17 s each on 16 vCPUs (AMD EPYC), summing to 48 s.", "Together these used 92 vCPU-minutes."]}}